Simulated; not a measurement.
{"formula": "Ba2Mg4GeSi3", "space_group": "P-4m2", "property": "relaxed structure and formation energy", "method": {"name": "r²SCAN", "program": "dft", "known_error": "On alloys and other crystals with few anions or none in our tests, it missed measured formation enthalpies by 0.05 eV per atom and volumes by 1.5% on average. Its competing phases and elements may have used any of our builds. Put on one zero, their energies agreed within 0.13 meV per atom in nine of ten, but about one magnetic run in fifty ended in another state."}, "notes": ["A learned potential took the relaxation's first steps, and DFT finished it. No distortion of lower symmetry was looked for, except any that an order of spins or orbitals brings, so the crystal may be unstable against one.", "The hull is built from a list of measured and predicted phases of these elements, in the same method. Most of those were relaxed by a learned potential and then loosely by DFT, which in a few left the potential's cell as it was.", "The states at the Fermi level are averaged over about 0.1 eV.", "A label such as Mg1 counts that element's sites, in the structure's order.", "Our list of phases has no other structure of this formula, so none was compared."], "structure": {"cell": {"a": 4.63, "c": 11.368}, "sites": [["Ba", "2g", 0, 0.5, 0.2529], ["Mg", "1a", 0, 0, 0], ["Mg", "1b", 0.5, 0.5, 0], ["Mg", "2g", 0, 0.5, 0.6307], ["Ge", "1c", 0.5, 0.5, 0.5], ["Si", "1d", 0, 0, 0.5], ["Si", "2g", 0, 0.5, 0.8659]], "relaxed_in": "r²SCAN", "before_relaxation": {"source": "a calculated one from the Alexandria database", "space_group": "P-4m2", "cell": {"a": 4.628, "c": 11.464}, "sites": [["Ba", "2g", 0, 0.5, 0.2512], ["Mg", "1a", 0, 0, 0], ["Mg", "1b", 0.5, 0.5, 0], ["Mg", "2g", 0, 0.5, 0.6325], ["Ge", "1c", 0.5, 0.5, 0.5], ["Si", "1d", 0, 0, 0.5], ["Si", "2g", 0, 0.5, 0.8661]]}}, "values": {"formation_energy_eV_per_atom": -0.377, "energy_above_hull_meV_per_atom": 65, "cohesive_energy_eV_per_atom": 3.26, "band_gap_eV": 0.0, "states_at_fermi_level_per_eV_per_atom": 0.24, "unenhanced_sommerfeld_coefficient_mJ_per_K2_per_mol_of_atoms": 0.56, "density_g_per_cm3": 3.6, "volume_Å3_per_atom": 24.37, "magnetic_order": "none", "dimensions_of_bonding": 3, "is_polar": false, "nearest_neighbours_Å": {"Mg–Si": 2.67, "Mg–Ge": 2.75, "Ba–Mg": 3.53}, "neighbours": {"Ba": "8 Mg (4 at 3.53 and 4 at 3.69 Å), 6 Si (4 at 3.54 and 2 at 3.64 Å) and 2 Ge at 3.64 Å", "Mg1 and Mg2": "4 Si at 2.77 Å, 4 Mg at 3.27 Å and 4 Ba at 3.69 Å", "Mg3": "3 Si (1 at 2.67 and 2 at 2.75 Å), 2 Ge at 2.75 Å and 4 Ba at 3.53 Å", "Ge": "4 Mg at 2.75 Å, 4 Si at 3.27 Å and 4 Ba at 3.64 Å", "Si1": "4 Mg at 2.75 Å, 4 Ge at 3.27 Å and 4 Ba at 3.64 Å", "Si2": "5 Mg (1 at 2.67 and 4 at 2.77 Å) and 4 Ba at 3.54 Å"}, "lowest_mixture_of_other_formulas": [{"formula": "Ba2Mg3Si4", "space_group": "C2/m", "share_of_atoms": 0.45, "formation_energy_eV_per_atom": -0.415, "structure_is_from": "the Materials Project"}, {"formula": "BaMg4GeSi2", "space_group": "P4/mmm", "share_of_atoms": 0.4, "formation_energy_eV_per_atom": -0.396, "structure_is_from": "our own calculations"}, {"formula": "BaMgGe", "space_group": "P4/nmm", "share_of_atoms": 0.15, "formation_energy_eV_per_atom": -0.643, "structure_is_from": "the Materials Project"}], "energy_above_that_mixture_meV_per_atom": 65}, "notes_on_the_results": {"notes": ["The formation energy is relative to bcc Ba, hcp Mg, diamond Ge and diamond Si.", "No moments survive from a start with parallel spins.", "It has no gap, as the valence and conduction bands overlap, by at least 0.62 eV."]}, "run_times": {"relaxation_and_ground_state": ["The learned potential PET-MAD, first guess at the structure, which DFT may not use (10 atoms): 18 s on 4 vCPUs (AMD EPYC).", "r²SCAN single point, 4 runs (10 atoms): from 9 s (128 k-points, light settings) to 23 s (128 k-points, spin-polarised, light settings) on 4 vCPUs (AMD EPYC), summing to 64 s.", "r²SCAN relaxation (10 atoms, 192 k-points, 6 steps): 11 s on 16 vCPUs (AMD EPYC).", "r²SCAN single point with band energies, 2 runs (10 atoms, 196 k-points): 7 s (bands at 101 k-points) and 15 s (bands at 289 k-points) on 16 vCPUs (AMD EPYC).", "r²SCAN single point with band energies, 2 runs (10 atoms, 196 k-points): 18 s (bands at 10 k-points) and 20 s (bands at 25 k-points) on 4 vCPUs (AMD EPYC).", "Together these used 17 vCPU-minutes."]}}